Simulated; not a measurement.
{"material": "amorphous Ta₄₉Zr₂₉Hf₂₂ oxide", "family": "amorphous high-κ oxides", "design": {"base": "Ta", "second": "Zr", "second_percent": 29, "third": "Hf", "third_percent": 22, "fourth": null, "fourth_percent": 0, "nitrogen": 0}, "nominal_atomic_percent": {"Hf": 6.78, "O": 69.18, "Ta": 15.1, "Zr": 8.94}, "method": "One cell of this glass, which learned potentials quenched from the melt and DFT then relaxed. One cell's values scatter about the glass's. Springs kept the hot anions from pairing. So fast a quench leaves more disorder than a real glass has, and the composition may really crystallise or unmix. VASP then calculated the cells in r²SCAN+rVV10 at one k-point, without spin. A cell counts as relaxed if no force is over 0.15 eV/Å. A learned potential proposes how the ions follow a strain or a field, and directions in which it slides are pinned. That can leave one cell's modulus a fifth too high. The moduli are Voigt's averages, an upper bound. Neighbours are counted within 1.32 times the cation's usual distance to its three nearest anions, and their means are over the cations. The mean bond length averages each kind of bond's median. The formation energy is from the elements' crystals and molecules, whose runs had their own cutoff and k-meshes, with no correction. The electrons' responses are plain r²SCAN's. The spectrum is of independent electrons on a finer mesh, with the empty bands raised by HSE06's shift. Tauc's line is fitted where α is 30,000 to 200,000 per cm, and no gap is given where it ends well below the cells' lowest transitions. The index is at 633 nm, from ε∞ in a finite field, with that spectrum's dispersion.", "check_against_measurements": {"summary": "Against measurements on dense films and bulk glasses of oxides and oxynitrides, this method's mean error, and its root-mean-square error in a change, were: density 1% low and 5% (45 cases); Young's modulus 18% low and 21% (29 cases); index 1% high and 3% (34 cases); dielectric constant κ 3% low and 37% (76 cases); Tauc gap 13% low and 23% (31 cases, and 1 with no value). Over amorphous materials of all sorts, they were 1% high and 2% for 50 bond lengths, and 1% high and 13% for 53 coordination numbers. No formation energy or thermal conductivity was compared.", "properties": {"density": {"bar": "met", "least_change_taken_as_resolved": "12%"}, "Young's modulus": {"bar": "missed, with an error in a change of 21% (23% among films), against a bar of 11% and 64% for predicting no change", "least_change_taken_as_resolved": "26%"}, "refractive index": {"bar": "missed, with an error in a change of 4.1% among films, against a bar of 3.5% and 19% for predicting no change", "least_change_taken_as_resolved": "7%"}, "dielectric constant κ": {"bar": "missed, with an error in a change of 37% (45% among films), against a bar of 15% and 90% for predicting no change", "least_change_taken_as_resolved": "57%"}, "Tauc gap": {"bar": "missed, with an error in a change of 23%, against a bar of 9% and 39% for predicting no change", "least_change_taken_as_resolved": "26%"}, "mean bond length": {"bar": "missed, with an error in a change of 2.7% among films, against a bar of 2% and 22% for predicting no change", "least_change_taken_as_resolved": "4%"}, "mean coordination number": {"bar": "missed, with an error in a change of 13% (15% among films), against a bar of 10% and 69% for predicting no change", "least_change_taken_as_resolved": "17%"}}}, "atoms_in_the_cell": {"Hf": 7, "O": 67, "Ta": 14, "Zr": 9}, "density_g_per_cm3": 7.152, "youngs_modulus_gpa": 100.767, "mean_coordination": 6.033, "mean_bond_length_angstrom": 2.041, "formation_energy_ev_per_atom": -3.35, "bulk_modulus_gpa": 90.204, "shear_modulus_gpa": 38.349, "failures": [], "structure_from_the_learned_potential": {"cubic_cell_side_angstrom": 10.981, "positions_angstrom": {"Hf": [[7.194, 0.392, 8.106], [4.869, 8.222, 6.412], [3.76, 9.6, 3.644], [7.466, 8.85, 3.803], [10.587, 3.297, 9.877], [10.323, 4.292, 4.916], [4.594, 5.767, 8.439]], "O": [[5.359, 2.224, 10.954], [8.708, 3.844, 9.882], [1.324, 0.303, 2.239], [6.984, 5.199, 7.002], [3.965, 4.68, 4.572], [4.019, 6.359, 6.55], [6.057, 4.875, 9.705], [3.599, 8.323, 1.853], [1.872, 7.514, 0.037], [5.051, 10.066, 5.395], [10.63, 0.002, 4.144], [1.248, 7.573, 6.036], [2.526, 6.219, 3.088], [9.005, 4.628, 3.262], [2.633, 2.581, 5.224], [5.223, 0.304, 7.966], [0.542, 2.888, 8.095], [8.996, 3.146, 5.956], [5.49, 2.493, 2.596], [0.582, 5.949, 1.465], [4.186, 10.838, 1.817], [3.717, 7.956, 4.723], [8.337, 6.845, 8.969], [7.85, 1.086, 9.891], [3.113, 2.29, 2.868], [6.495, 10.34, 0.578], [2.403, 1.122, 7.463], [9.846, 8.402, 3.96], [3.671, 4.055, 8.022], [6.072, 7.49, 0.283], [0.01, 6.128, 4.098], [6.69, 2.648, 8.398], [10.224, 0.229, 1.157], [9.297, 6.337, 0.416], [1.2, 4.748, 5.965], [9.392, 8.246, 6.847], [0.436, 5.108, 9.673], [0.112, 7.966, 9.306], [3.242, 6.997, 9.022], [4.077, 9.327, 10.295], [7.448, 1.217, 6.306], [9.497, 0.253, 7.565], [6.405, 3.611, 4.507], [7.159, 4.388, 0.954], [7.616, 9.472, 8.153], [5.725, 9.186, 2.922], [3.478, 9.428, 7.407], [8.493, 1.755, 3.721], [4.931, 1.99, 5.907], [0.276, 2.716, 0.591], [0.125, 1.41, 5.947], [0.77, 9.976, 7.996], [9.009, 9.73, 10.442], [10.877, 1.144, 9.643], [5.921, 7.339, 7.966], [7.829, 7.2, 2.737], [1.533, 8.983, 3.226], [0.221, 2.991, 3.779], [7.875, 1.948, 1.087], [6.837, 7.862, 5.598], [2.707, 1.764, 0.184], [8.597, 9.963, 2.342], [8.293, 10.273, 5.004], [2.835, 0.029, 4.812], [1.566, 10.266, 10.545], [9.316, 5.985, 6.035], [10.803, 8.246, 1.563]], "Ta": [[3.986, 0.254, 6.585], [0.114, 6.612, 10.655], [0.411, 0.822, 7.761], [8.26, 0.004, 0.628], [10.696, 9.932, 2.576], [1.808, 7.502, 1.984], [7.017, 2.957, 10.306], [9.104, 0.924, 5.251], [4.423, 2.968, 4.284], [5.11, 9.022, 0.791], [1.004, 0.878, 0.358], [10.493, 7.46, 5.497], [7.721, 6.922, 7.179], [4.179, 1.634, 1.342]], "Zr": [[2.201, 3.327, 7.035], [7.35, 6.081, 10.684], [7.526, 3.249, 2.697], [2.576, 6.182, 5.076], [9.62, 6.485, 2.508], [2.331, 8.802, 9.241], [7.009, 3.247, 6.427], [9.633, 9.319, 8.592], [1.363, 1.438, 4.036]]}}, "structure_relaxed_by_dft": {"cubic_cell_side_angstrom": 10.963, "positions_angstrom": {"Hf": [[7.189, 0.4, 8.074], [4.866, 8.202, 6.373], [3.748, 9.593, 3.628], [7.461, 8.819, 3.779], [10.579, 3.281, 9.859], [10.323, 4.284, 4.938], [4.624, 5.752, 8.401]], "O": [[5.35, 2.258, 10.946], [8.709, 3.853, 9.889], [1.318, 0.264, 2.237], [6.949, 5.242, 7.012], [3.958, 4.675, 4.564], [4.044, 6.332, 6.519], [6.072, 4.875, 9.696], [3.577, 8.325, 1.848], [1.871, 7.476, 0.022], [5.038, 10.046, 5.364], [10.601, 0.001, 4.144], [1.26, 7.548, 6.066], [2.536, 6.188, 3.069], [8.992, 4.619, 3.297], [2.613, 2.577, 5.203], [5.222, 0.281, 7.954], [0.556, 2.879, 8.078], [9.002, 3.155, 5.995], [5.484, 2.47, 2.611], [0.579, 5.923, 1.469], [4.165, 10.82, 1.827], [3.694, 7.941, 4.702], [8.315, 6.859, 8.984], [7.832, 1.1, 9.876], [3.095, 2.302, 2.846], [6.471, 10.359, 0.601], [2.392, 1.114, 7.437], [9.812, 8.378, 3.935], [3.707, 4.035, 8.01], [6.044, 7.496, 0.287], [0.033, 6.119, 4.107], [6.687, 2.643, 8.376], [10.196, 0.223, 1.165], [9.294, 6.293, 0.421], [1.207, 4.727, 5.964], [9.396, 8.233, 6.846], [0.478, 5.076, 9.658], [0.092, 7.93, 9.275], [3.254, 6.978, 8.979], [4.059, 9.324, 10.265], [7.403, 1.24, 6.273], [9.466, 0.286, 7.529], [6.387, 3.611, 4.521], [7.139, 4.386, 0.975], [7.612, 9.445, 8.077], [5.711, 9.152, 2.91], [3.462, 9.404, 7.373], [8.49, 1.768, 3.737], [4.887, 1.964, 5.9], [0.289, 2.701, 0.596], [0.118, 1.42, 5.927], [0.753, 9.96, 7.981], [8.963, 9.738, 10.404], [10.846, 1.134, 9.631], [5.903, 7.376, 7.954], [7.82, 7.175, 2.692], [1.504, 8.937, 3.243], [0.233, 3.005, 3.763], [7.869, 1.965, 1.089], [6.824, 7.857, 5.572], [2.703, 1.721, 0.155], [8.573, 9.939, 2.335], [8.271, 10.243, 5.007], [2.819, 0.032, 4.798], [1.538, 10.217, 10.526], [9.302, 5.989, 6.024], [10.786, 8.224, 1.536]], "Ta": [[3.98, 0.243, 6.567], [0.122, 6.586, 10.628], [0.41, 0.835, 7.748], [8.244, 0.038, 0.638], [10.662, 9.888, 2.588], [1.804, 7.476, 1.977], [7.009, 2.968, 10.288], [9.085, 0.918, 5.272], [4.412, 2.959, 4.28], [5.092, 9.033, 0.794], [0.993, 0.854, 0.364], [10.495, 7.458, 5.49], [7.711, 6.982, 7.192], [4.163, 1.638, 1.337]], "Zr": [[2.226, 3.316, 7.027], [7.338, 6.086, 10.714], [7.505, 3.254, 2.715], [2.587, 6.174, 5.057], [9.616, 6.438, 2.51], [2.345, 8.778, 9.204], [7.013, 3.29, 6.438], [9.636, 9.308, 8.589], [1.344, 1.433, 4.022]]}}, "run_times": ["melt and quench on the learned potential PET-MAD-S 1.6 (with VASP's single points, to correct its pressure), 6 runs (97 to 104 atoms): 4,210 to 5,833 s each on 4 vCPUs (Intel Xeon).", "r²SCAN+rVV10 relaxation in VASP, 6 runs (97 to 104 atoms): 394 to 1,494 s each on 16 vCPUs (AMD EPYC, Intel Xeon).", "r²SCAN response to a field in VASP, 4 runs (97 to 104 atoms): 1,413 to 1,830 s each on 16 vCPUs (AMD EPYC, Intel Xeon).", "r²SCAN+rVV10 force constants in VASP, 4 runs (97 to 104 atoms): 491 to 593 s each on 16 vCPUs (AMD EPYC).", "r²SCAN+rVV10 elastic constants in VASP, 6 runs (97 to 104 atoms): 742 to 1,166 s each on 16 vCPUs (AMD EPYC, Intel Xeon).", "HSE06 levels in VASP, 4 runs (97 to 104 atoms): 199 to 462 s each on 16 vCPUs (AMD EPYC, Intel Xeon).", "r²SCAN optical spectrum in VASP, 4 runs (97 to 104 atoms): 462 to 603 s each on 16 vCPUs (AMD EPYC, Intel Xeon)."]}